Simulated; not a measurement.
{"formula": "GaAlSb2", "space_group": "R3m", "property": "Seebeck coefficient against doping and temperature", "of": {"carriers": "holes"}, "method": {"name": "Boltzmann equation at a constant relaxation time, on r²SCAN's bands with spin–orbit coupling and without rVV10", "program": "The DFT code and BoltzTraP2 26.3.1", "known_error": "In our tests on 18 doped crystals with gaps under 1 eV in r²SCAN, it missed 76 measured coefficients by 24 μV/K in the median, and nine in ten by under 100."}, "notes": ["BoltzTraP2 interpolated the bands from 234 k-points that symmetry leaves distinct, and misses further points near the edges by about 2 meV.", "The undoped values hang on the gap, and the coefficient above all on the assumption that electrons and holes have the same relaxation time. At 300 and 600 K they hold only for a perfect crystal, since a real one's defects can outnumber so few carriers. At 300 K the coefficient can be tens of μV/K off, since the sums count no state over 18 kT from the Fermi level.", "Each mass is that of one parabolic band with as many holes and the same conductivity or Seebeck coefficient. Those are of the holes alone, and count the undoped crystal's own among them.", "The values without an axis are for grains of all orientations side by side.", "While one sign of carrier conducts, the coefficient depends on how the relaxation time changes with energy, and not on its length. The second set of values has scattering in proportion to the density of states, which in doped crystals missed measurements by more, nearly always falling short, and sometimes had the wrong sign.", "Doping only moves the Fermi level in the static crystal's bands, which is crude at 10²¹ per cm³. Phonon drag and polarons are left out, and whether the crystal can be so doped or so heated isn't calculated.", "The remaining notes are on the crystal's structure and ground state.", "Without spin–orbit coupling, a narrow gap in r²SCAN+rVV10 of a compound of Sb, Te, Hg or Tl can be too wide as well as too narrow.", "With spin–orbit coupling a gap in r²SCAN+rVV10 is usually too narrow, so it needn't be nearer the real one than the gap without."], "caution": "Some of these results are doubtful; see the notes after them.", "values": {"net_doping_per_cm3": [1e+18, 1e+19, 1e+20, 1e+21], "seebeck_coefficient_microvolt_per_K": {"300 K": [410, 219, 77, 27], "600 K": [495, 314, 143, 53], "900 K": [87, 362, 196, 78]}, "seebeck_coefficient_with_scattering_by_density_of_states_microvolt_per_K": {"300 K": [350, 166, 40, 8], "600 K": [270, 247, 85, 16], "900 K": [-277, 180, 124, 27]}, "seebeck_coefficient_by_axis_microvolt_per_K": {"a": {"300 K": [408, 218, 77, 28], "600 K": [492, 313, 143, 54], "900 K": [47, 360, 196, 79]}, "c": {"300 K": [414, 222, 77, 26], "600 K": [502, 315, 144, 52], "900 K": [192, 368, 196, 77]}}, "conductivity_over_relaxation_time_1e18_per_ohm_m_s": {"300 K": [0.082, 0.81, 7.4, 56], "600 K": [0.077, 0.76, 7.1, 55], "900 K": [0.17, 0.72, 6.7, 54]}, "conductivity_over_relaxation_time_by_axis_1e18_per_ohm_m_s": {"a": {"300 K": [0.084, 0.82, 7.4, 57], "600 K": [0.078, 0.76, 7.1, 56], "900 K": [0.18, 0.72, 6.7, 55]}, "c": {"300 K": [0.079, 0.79, 7.3, 55], "600 K": [0.075, 0.74, 7.0, 54], "900 K": [0.14, 0.7, 6.6, 53]}}, "undoped_seebeck_coefficient_microvolt_per_K": {"300 K": -545, "600 K": -267, "900 K": -184}, "undoped_seebeck_coefficient_with_scattering_by_density_of_states_microvolt_per_K": {"300 K": -848, "600 K": -422, "900 K": -282}, "undoped_seebeck_coefficient_by_axis_microvolt_per_K": {"a": {"300 K": -591, "600 K": -304, "900 K": -213}, "c": {"300 K": -397, "600 K": -140, "900 K": -93}}, "undoped_conductivity_over_relaxation_time_1e18_per_ohm_m_s": {"300 K": 5.1e-05, "600 K": 0.019, "900 K": 0.19}, "undoped_conductivity_over_relaxation_time_by_axis_1e18_per_ohm_m_s": {"a": {"300 K": 5.9e-05, "600 K": 0.022, "900 K": 0.21}, "c": {"300 K": 3.6e-05, "600 K": 0.013, "900 K": 0.14}}, "undoped_carriers_of_each_sign_per_cm3": {"300 K": 110000000000000.0, "600 K": 5.4e+16, "900 K": 7.3e+17}, "fermi_level_below_the_valence_band_top_eV": {"300 K": [-0.05, 0.01, 0.14, 0.48], "600 K": [-0.17, -0.05, 0.12, 0.47], "900 K": [-0.29, -0.13, 0.08, 0.46]}, "conductivity_mass_in_electron_masses": {"300 K": [0.34, 0.35, 0.38, 0.5], "600 K": [0.37, 0.37, 0.4, 0.51], "900 K": [0.4, 0.4, 0.42, 0.52]}, "seebeck_mass_in_electron_masses": {"300 K": [0.52, 0.52, 0.58, 0.91], "600 K": [0.56, 0.57, 0.61, 0.9], "900 K": [0.62, 0.63, 0.67, 0.91]}, "highest_power_factor_over_relaxation_time_1e10_W_per_m_K2_s": {"300 K": 4.7, "600 K": 16, "900 K": 33}, "doping_at_that_power_factor_per_cm3": {"300 K": 4e+19, "600 K": 7e+20, "900 K": 8e+20}, "seebeck_coefficient_at_that_power_factor_microvolt_per_K": {"300 K": 125, "600 K": 65, "900 K": 88}, "with_a_coefficient_of_at_least_100_microvolt_per_K": {"highest_power_factor_over_relaxation_time_1e10_W_per_m_K2_s": {"600 K": 15, "900 K": 33}, "doping_at_that_power_factor_per_cm3": {"600 K": 2e+20, "900 K": 6e+20}, "seebeck_coefficient_at_that_power_factor_microvolt_per_K": {"600 K": 102, "900 K": 100}}, "gap_of_these_bands_eV": 0.51}, "structure": {"cell": {"a": 4.338, "c": 21.234}, "sites": [["Ga", "3a", 0, 0, 0], ["Al", "3a", 0, 0, 0.4997], ["Sb", "3a", 0, 0, 0.1246], ["Sb", "3a", 0, 0, 0.6253]], "relaxed_in": "r²SCAN+rVV10", "starting_structure": "a calculated one from the Materials Project"}, "ground_state": {"method": "r²SCAN+rVV10", "program": "dft", "energy_above_hull_meV_per_atom": 3, "magnetic_order": "none"}, "notes_on_the_results": {"notes": ["The undoped crystal's own electrons and holes change the coefficient by 10 μV/K or more up to 10¹⁸ per cm³ at 600 K and up to 10¹⁹ at 900 K, and the second set's often at heavier doping and lower temperature too. Those values hang on the gap, and on giving electrons and holes the same relaxation time. r²SCAN usually makes a gap too narrow. HSE06 gives these bands a gap of 0.81 eV.", "The bands have a gap of 0.51 eV, against a gap of 0.71 eV without spin–orbit coupling.", "Within 0.3 eV of their top, the valence bands have maxima at Γ (one valley, shared by 2 bands).", "The highest power factor is sought among the dopings of 10¹⁷ to 10²¹ per cm³ that give the coefficient the carriers' own sign, and leave the Fermi level within 0.5 eV of the gap. At 600 and 900 K its coefficient is under 100 μV/K in size, so the carriers' own conduction of heat would leave a poor thermoelectric."]}, "run_times": {"this_property": ["r²SCAN single point, 2 runs (4 atoms): 5 s (108 k-points) and 8 s (392 k-points) on 4 vCPUs (AMD EPYC).", "r²SCAN single point with band energies, 3 runs (4 atoms, 196 k-points): from 7 s (bands at 11 k-points) to 12 s (bands at 98 k-points) on 4 vCPUs (AMD EPYC), summing to 26 s.", "r²SCAN+SOC single point with band energies, 2 runs (4 atoms, 196 k-points): 14 s (bands at 29 k-points) and 19 s (bands at 48 k-points) on 4 vCPUs (AMD EPYC).", "r²SCAN+SOC single point with band energies, 2 runs (4 atoms, 196 k-points): 9 s (bands at 92 k-points) and 13 s (bands at 101 k-points) on 16 vCPUs (AMD EPYC).", "BoltzTraP2, band interpolation and Boltzmann transport (4 atoms, 14 bands, 234 irreducible k-points): 28 s on 4 vCPUs (AMD EPYC).", "BoltzTraP2, band interpolation and search for valleys (4 atoms, 14 bands, 234 irreducible k-points): 19 s on 4 vCPUs (AMD EPYC).", "Together these used 14 vCPU-minutes."]}}